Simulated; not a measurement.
{"formula": "TlBiTe2", "space_group": "R-3m", "property": "point defect", "of": {"defect": "F on Te's site"}, "method": {"name": "r²SCAN+rVV10 supercell at one k-point, searched from several starting structures in PBEsol, corrected for its size, and set against HSE06's band edges", "program": "VASP 6.6.1, with our DFT code for the band edges and the permittivity, and pydefect 0.10.1 for the correction"}, "notes": ["Charges from +1 to −3 were calculated, in a supercell of 48 atoms whose images lie 12.2 Å apart. There, at one mean-value k-point, away from Γ, VASP relaxed 22 defect structures with PBEsol, and then, with r²SCAN+rVV10, the best at each charge that the defect held. A relaxation stops, often at its first step in the second functional, once it is predicted to gain under 4 meV more in the first or 8 meV in the second, and that gain is counted. One that runs out of steps may have up to 50 meV left. The size correction (after Kumagai and Oba) uses a static permittivity of 65 to 114 by axis.", "F₂ is taken as no richer than at 1000 K and 1 bar, and all else is at 0 K.", "Only the nearest neighbours are listed, so longer bonds may be left out.", "The remaining notes are on the crystal's structure and ground state.", "Without spin–orbit coupling, the gap in r²SCAN+rVV10 of a compound of Pb, Bi or Po can be far wider than the real one, as it is in PbTe and Bi₂Te₃.", "With spin–orbit coupling a gap in r²SCAN+rVV10 is usually too narrow, so it needn't be nearer the real one than the gap without."], "caution": "Some of these results are doubtful; see the notes after them.", "values": {"host_band_gap_eV": 0.67, "stable_charges": [1, -3], "further_charges_may_be_stable": true, "transition_levels": [{"charges": "+1/-3", "above_valence_band_eV": 0.58, "below_conduction_band_eV": 0.09}], "formation_energy_with_fermi_level_at_valence_band_top_eV": {"+1": 0.51, "-1": 1.69, "-2": 2.67, "-3": 2.81}, "formation_energy_with_fermi_level_in_mid_gap_eV": 0.84, "growth_for_these_energies": {"favours_the_defect": "most", "chemical_potentials_from_elements_at_0_K_eV": {"F": -3.58, "Te": -0.56}, "in_equilibrium_with": ["elemental Bi", "solid Tl₉BiTe₆ from the Materials Project", "solid TlBiF₄ from the Materials Project"]}}, "structure": {"cell": {"a": 4.522, "c": 23.504}, "sites": [["Tl", "3a", 0, 0, 0], ["Bi", "3b", 0, 0, 0.5], ["Te", "6c", 0, 0, 0.242]], "relaxed_in": "r²SCAN+rVV10", "starting_structure": "a calculated one from the Materials Project"}, "ground_state": {"method": "r²SCAN+rVV10", "program": "our DFT code", "energy_above_hull_meV_per_atom": 0, "magnetic_order": "none"}, "notes_on_the_results": {"notes": ["Aligned by the mean electrostatic potential, HSE06's valence-band top lies 0.10 eV below r²SCAN+rVV10's, and its conduction-band bottom 0.02 eV above r²SCAN+rVV10's, whose gap is 0.55 eV with the supercell's settings. Spin–orbit coupling is left out, and may narrow that gap by up to about 1 eV. Unless it is said below, a deep level stays put while those edges move, so its depth changes by that edge's shift.", "The level (+1/−3) takes more than one electron at once (negative U), and there the charge 0 lies 0.09 eV higher by a hydrogen-like estimate, −1 lies 0.03 eV higher and −2 lies 0.44 eV higher.", "At a charge of +1, it has 2 Bi at 2.53 Å and 1 Tl at 2.62 Å, where Te had 3 Bi at 3.15 Å and 3 Tl at 3.38 Å (of which 2 Tl are now 4.06 Å away and 1 Bi is now 3.48 Å away), and lies 0.9 Å off the site, and one Tl atom has moved 1.0 Å towards the defect's site. At a charge of −3, it has 1 Bi at 2.42 Å and 3 Tl at 2.58 to 2.72 Å, where Te had 3 Bi at 3.15 Å and 3 Tl at 3.38 Å (of which 2 Bi are now 3.90 to 4.13 Å away), and lies 1.5 Å off the site, and one Bi atom has moved 2.0 Å towards the defect's site.", "At a charge of −1 it or the atoms near it can rearrange, but the best such structure that was found misses being stable by 0.03 eV where it comes nearest: it has 1 Bi at 2.37 Å and 2 Tl at 2.59 Å, where Te had 3 Bi at 3.15 Å and 3 Tl at 3.38 Å (of which 1 Tl is now 4.26 Å away and 2 Bi are now 3.53 to 3.60 Å away), and lies 1.3 Å off the site.", "That near the conduction-band bottom, and at so high a charge, (+1/−3) may not lie in the gap at all, given the error of the correction for the cell's size."], "on_the_method": {"known_error": "Twenty donors' levels were 0.15 eV from measured ones on average, but the seven deeper than 0.1 eV were 0.4 off and the worst 1.4; formation energies were 0.5 eV off for Schottky and Frenkel pairs, nearly all in halides, and a like calculation of neutral oxygen vacancies was 0.8 eV off."}}, "run_times": {"this_property": ["Our DFT code, r²SCAN single point, 2 runs (4 atoms): 7 s (64 k-points) and 10 s (256 k-points) on 4 vCPUs (AMD EPYC).", "Our DFT code, r²SCAN single point with band energies, 3 runs (4 atoms, 196 k-points): from 5 s (bands at 11 k-points) to 15 s (bands at 98 k-points) on 4 vCPUs (AMD EPYC), summing to 27 s.", "Our DFT code, HSE06 single point with band energies (4 atoms, 108 k-points, bands at 2 k-points): 33 s on 16 vCPUs (AMD EPYC).", "Our DFT code, r²SCAN single point with band energies (4 atoms, 196 k-points, bands at 4 k-points): 8 s on 4 vCPUs (Intel Xeon 6975P-C).", "Our DFT code, r²SCAN DFPT Γ-point phonons, permittivity and Born charges with their ground state (4 atoms, 256 k-points, further k-points of its own for the field's response): 3.3 min on 4 vCPUs (Intel Xeon Platinum 8175M).", "pydefect, finite-size charge corrections, 22 runs: 2 to 4 s each on 4 vCPUs, summing to 60 s.", "Its runs, timed or not, include those on the perfect crystal, and any on an element, but not those behind its hull of competing phases."]}}